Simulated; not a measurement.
{"property": "core-level binding energies and their shifts (XPS)", "surface": "amorphous Al₂O₃ with 7.2 OH per nm²", "species": "SiBr4 (silicon tetrabromide), adsorbed whole. Its Si is bonded to 1 O of the surface. It accepts 2 hydrogen bonds.", "structure_from": "r²SCAN+rVV10 in our DFT code relaxed it, after a search with a learned potential. It's the lowest structure found in which the adsorbate stays whole, but the search also met a lower product of a reaction. In that functional it lies at -0.97 eV from the clean slab and the free adsorbate.", "series": ["Core levels after adsorption of the compounds SiX4 on amorphous Al₂O₃ with 7.2 OH per nm², changing the ligands", "Core levels after adsorption of the compounds MBr4 on amorphous Al₂O₃ with 7.2 OH per nm², changing the central atom M"], "slab": "The slab was cut from a glass that the learned potential PET-MAD-S 1.6 quenched from the melt, and that r²SCAN+rVV10 relaxed to zero stress. Its lower part is held, and carries three split water molecules. That potential placed the water, and annealed the slab, and r²SCAN+rVV10 then chose among several forms. Here its cell has 36 Al, 61 O, 14 H, Si and 4 Br in all, on 1.11 nm², which makes 0.90 of the added species per nm². This is one patch of 1.1 nm² of one glass, whose sites differ from each other and from other patches'. The clean face is metastable, as a rearranged form of a slab of 111 atoms lies about 1.0 eV lower in r²SCAN+rVV10.", "definition": "A binding energy is the energy that takes one electron out of that atom's core shell, with the other electrons relaxed and the nuclei held, as in the main line of an X-ray photoelectron spectrum (XPS). It counts from the clean face's vacuum level, with the substrate's own lines held where they are on the clean face, as spectra are aligned in practice. A measured spectrum counts from the sample's Fermi level, and so lies several eV lower, so it's the distances between the lines here, the substrate's included, that compare with one. A shift is this line less the other, so that a positive one is a higher binding energy. Its initial-state part is the change in the depth of the shell's Kohn–Sham level without a hole, and its final-state part is the rest, which is negative where the hole is better screened. Satellites, multiplets and vibrations are left out.", "method": "Plane-wave PAW DFT in VASP 6.6.1, in r²SCAN, HSE06 and PBEsol, all on that one structure, with a cutoff of 450 eV, real-space projectors, Gaussian smearing of 0.05 eV, the Γ point, and the Coulomb kernel cut off across the vacuum. The PAW files are Al_GW, O, H, Si_GW and Br_GW. Each energy is the difference of two self-consistent total energies, with and without the hole (ΔSCF). The hole is spherical and has no spin, and the rest of the core is frozen. The runs have no spin. The electron leaves the slab. Our own classical correction turns the thin slab, with a hole in every cell, into a thick solid with one hole. It treats the hole as a charge in a layered dielectric (after Komsa and Pasquarello, Phys. Rev. Lett. 110, 095505, 2013), whose permittivity is the slab's own answer to a field in r²SCAN. With a hole the bands' fillings are held, with few or no empty bands, so VASP's warnings of too few bands and of their order are expected. The energy is minimised until a step gains under 3 meV, or for at most 16 steps (twice, if those still gain over 30), in PBEsol from the ground state's orbitals, and then in each other functional from the last one's. That aims at the state which grows out of the ground state, though where the hole pulls an empty level down, electrons can drift into it. Charges are Bader's, from critic2, and count the hole's own. They're only a rough guide to a shift, since a hole makes its atom's basin swell, and the border between two atoms of one element moves easily. So a species' gain of Bader electrons overstates what the hole draws from the slab, most of all where its atom is bonded to the surface. A bond here is a distance within about 0.4 Å of the sum of two covalent radii.", "scale": "The calculation gives only differences, so each functional is made to match one measured line of each element, which no shift depends on: Si 2p3/2 at 107.1 eV in SiH4 gas (our estimate from the 107.3 eV that Ozaki et al., 2016 give for Si 2p, which we take for the doublet's centre); Br 3d5/2 at 77.36 eV in HBr gas (as given by Beach, 1985); O 1s at 539.9 eV in H2O gas (as given by Ozaki et al., 2016); Al 2p3/2 at 72.7 eV from the Fermi level in aluminium (as given by Preobrajenski et al., 2021), with HSE06 made to match r²SCAN on AlCl3 gas instead. ", "known_errors": "Our lab check was on OH, water and small molecules on oxides, half of them on TiO₂. r²SCAN missed 14 measured shifts between two lines of one element in one sample by 0.30 eV on average, or 11% of their mean size (HSE06 by 0.31 eV and PBEsol by 0.29 eV), and by 1.1 at most, and had the right sign in 14 of the 14 of 0.2 eV or more. It missed 4 distances between lines of unlike elements by 0.34 eV on average, or 0.16% (HSE06 by 0.26 eV and PBEsol by 0.53 eV), and by 0.5 at most. That met our own marks. It had no case like this one, with such a species on this sort of substrate, so these values' errors may be larger. The scale of Al is set in a metallic crystal, and carries over to other materials less well. On such scales r²SCAN's binding energies of gases were off from measurements by -0.1 to +0.1 eV for Sn, -1.2 to -0.3 eV for Ti, -1.1 to -0.3 eV for Cr, +0.3 to +0.4 eV for Fe and +0.2 to +0.9 eV for Co (at most 0.3%), and no other element was tested. A distance between such a line and another element's has that error too, and shifts between like compounds should be surer. On the molecules by which we chose the PAW files, r²SCAN's shifts differed on average from those of all-electron PySCF, whose whole core relaxes, by 0.18 eV for Si (7%; 6 molecules; 0.11 eV in the final-state part alone), 0.08 eV for Br (3%; 4 molecules; 0.01 eV in the final-state part alone), 0.03 eV for O (2%; 8 molecules; 0.05 eV in the final-state part alone) and 0.15 eV for Al (6%; 6 molecules; 0.09 eV in the final-state part alone). In tests on a few insulators and semiconductors, a line moved by 0.03 eV on average and 0.16 at most with the holes twice as far apart, at the same coverage (21 holes, in PBEsol); by 0.03 eV on average and 0.10 at most with a thicker slab (9 holes, in PBEsol); by 0.01 eV on average and 0.08 at most with a finer k-mesh (15 holes, in PBEsol); by 0.03 eV on average and 0.13 at most with a cutoff of 600 eV and exact projectors (9 holes, in r²SCAN). Between our thin slabs of one compound, the distance of the substrate's own lines from each other varies by up to about 0.4 eV (0.7 in SrTiO₃). No shift of a surface species from a free molecule was checked against measurements, and such a one also has the error of the face's vacuum level. The lines are for this coverage, and include the field of the species in the other cells. In three PBEsol tests outside metals, a quarter of the coverage moved a line by 0.14 to 0.37 eV, or 14 to 27% of the species' change to the vacuum level. A line also depends on its structure: bonds 0.02 Å shorter moved one molecule's Hf 4f by 0.22 eV.", "substrate": {"about": "Its own lines are of a hole on one atom near the clean slab's middle, which is only 5 Å under its outermost atoms, moved by their initial-state shifts to the mean of that element's atoms there.", "binding_energy_eV": {"Al 2p3/2": {"r²SCAN": 79.2, "HSE06": 79.16, "PBEsol": 78.93}, "O 1s": {"r²SCAN": 536.03, "HSE06": 535.99, "PBEsol": 536.04}}, "standard_deviation_of_those_atoms'_levels_in_r²SCAN_eV": {"Al": 0.38, "O": 0.44}, "electronic_permittivity_in_the_slab's_middle_in_r²SCAN": 2.8, "change_of_the_vacuum_level_from_the_clean_face's_in_r²SCAN_eV": 1.02}, "lines": [{"line": "Si 2p3/2", "atom": "Si1", "which_is": "Si in SiBr4, bonded to 4 Br, and to O of the surface", "atoms_like_it_with_itself": 1, "bond_lengths_ang": {"Br": [2.21, 2.25, 2.4, 2.47], "surface O": [1.71]}, "height_over_the_clean_face's_outermost_heavy_atom_ang": 0.9, "binding_energy_eV": {"r²SCAN": 108.2, "HSE06": 108.31, "PBEsol": 107.96}, "shifts": [{"from": "free SiBr4's Si bonded to 4 Br", "eV": {"r²SCAN": -1.45, "HSE06": -1.43, "PBEsol": -1.52}, "initial-state_part_in_r²SCAN_eV": -0.64, "final-state_part_in_r²SCAN_eV": -0.81}], "in_r²SCAN": {"bader_charge_without_and_with_the_hole_e": [2.65, 1.67], "species'_gain_of_bader_electrons_with_the_hole": 0.23, "correction_for_the_hole's_images_already_included_eV": 3.15}}, {"line": "Br 3d5/2", "atom": "Br2", "which_is": "Br in SiBr4, bonded to Si", "atoms_like_it_with_itself": 2, "bond_lengths_ang": {"Si": [2.4]}, "height_over_the_clean_face's_outermost_heavy_atom_ang": 1.4, "binding_energy_eV": {"r²SCAN": 73.88, "HSE06": 73.87, "PBEsol": 73.88}, "shifts": [{"from": "free SiBr4's Br bonded to Si", "eV": {"r²SCAN": -2.66, "HSE06": -2.68, "PBEsol": -2.64}, "initial-state_part_in_r²SCAN_eV": -1.82, "final-state_part_in_r²SCAN_eV": -0.84}], "in_r²SCAN": {"bader_charge_without_and_with_the_hole_e": [-0.67, 0.06], "species'_gain_of_bader_electrons_with_the_hole": 0.1, "range_of_the_like_atoms'_initial-state_shifts_from_this_one_eV": [0.0, 0.23], "correction_for_the_hole's_images_already_included_eV": 3.18}}, {"line": "Br 3d5/2", "atom": "Br3", "which_is": "Br in SiBr4, bonded to Si", "atoms_like_it_with_itself": 2, "bond_lengths_ang": {"Si": [2.21]}, "height_over_the_clean_face's_outermost_heavy_atom_ang": 2.7, "binding_energy_eV": {"r²SCAN": 74.62, "HSE06": 74.62, "PBEsol": 74.58}, "shifts": [{"from": "free SiBr4's Br bonded to Si", "eV": {"r²SCAN": -1.93, "HSE06": -1.93, "PBEsol": -1.94}, "initial-state_part_in_r²SCAN_eV": -1.14, "final-state_part_in_r²SCAN_eV": -0.79}], "in_r²SCAN": {"bader_charge_without_and_with_the_hole_e": [-0.64, 0.07], "species'_gain_of_bader_electrons_with_the_hole": 0.1, "range_of_the_like_atoms'_initial-state_shifts_from_this_one_eV": [0.0, 0.19], "correction_for_the_hole's_images_already_included_eV": 3.27}}, {"line": "O 1s", "atom": "O4", "which_is": "surface O bonded to H and Al, and to Si of the species", "atoms_like_it_with_itself": 1, "bond_lengths_ang": {"H": [0.98], "Al": [1.97], "species Si": [1.71]}, "height_over_the_clean_face's_outermost_heavy_atom_ang": -0.5, "binding_energy_eV": {"r²SCAN": 538.32, "HSE06": 538.3, "PBEsol": 538.21}, "shifts": [{"from": "the substrate's own line", "eV": {"r²SCAN": 2.28, "HSE06": 2.3, "PBEsol": 2.17}, "initial-state_part_in_r²SCAN_eV": 2.0, "final-state_part_in_r²SCAN_eV": 0.28}], "in_r²SCAN": {"bader_charge_without_and_with_the_hole_e": [-1.53, -0.95], "correction_for_the_hole's_images_already_included_eV": 3.03}}], "agreement_of_the_functionals": {"shifts_whose_sign_they_agree_on": 4, "shifts_whose_sign_they_disagree_on": 0, "their_mean_span": "0.07 eV, or 3% of the shifts' mean size"}, "clean_face's_top_atoms'_binding_energies_in_r²SCAN_eV": ["O bonded to H and 2 Al, 1.3 Å deep: 537.32", "O bonded to H and 2 Al, 2.4 Å deep: 537.54", "O bonded to H and Al, 0.0 Å deep: 536.31", "O bonded to H and Al, 0.5 Å deep: 537.19", "O bonded to H and 3 Al, 2.9 Å deep: 537.35", "O bonded to 3 Al, 2.8 Å deep: 535.97", "O bonded to 3 Al, 2.8 Å deep: 536.76", "O bonded to 2 Al, 2.5 Å deep: 535.84"], "structure": {"about": "In Å, with z along the outward normal. The atoms with lines are numbered, and the rest of the species and the slab's nearest atoms follow.", "cell_ang": [[10.363, 0.0, 0.0], [-0.074, 10.699, 0.0], [0.0, 0.0, 25.0]], "atoms": ["Si1 0.00 0.00 0.00", "Br2 1.63 -1.68 0.50", "Br3 -1.23 -0.40 1.80", "O4 -0.28 -0.88 -1.45", "Br 1.52 1.66 0.10", "Br -1.69 1.56 -0.90", "H 0.20 -1.73 -1.35", "Al -0.72 -0.73 -3.36", "H -0.13 1.39 -2.53", "O -0.04 -2.49 -3.36", "H -2.79 -0.39 -2.26", "O 0.19 0.92 -3.34", "O -2.52 -0.99 -2.98", "H 3.31 3.36 -1.20", "O -3.92 4.07 -0.92", "O 3.95 3.18 -1.89", "H -5.07 0.53 -0.60"]}, "run_times": ["the ground state of a slab in VASP, in PBEsol and then r²SCAN and then HSE06, with its answer to a field (116 atoms): 1,288 s on 16 vCPUs (AMD EPYC).", "a core hole of a slab in VASP, in PBEsol and then r²SCAN and then HSE06, 4 runs (116 atoms): 444 to 640 s each on 16 vCPUs (AMD EPYC)."]}